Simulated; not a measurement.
{"material": "CoB", "space_group": "Pnma (62)", "method": "Plane-wave PAW DFT in our DFT code, on a perfect, fully ordered crystal, which may really be disordered, or stable only at another pressure or temperature. The main method, r²SCAN, relaxed it at 0 K within its space group, and searched its primitive cell for a lower electronic or magnetic state. Its Fermi surface is in r²SCAN, PBEsol, LAK (the meta-GGA of Lebeda, Aschebrock and Kümmel) and HSE06, all from that structure and any moments, with no further search. Spin–orbit coupling is left out unless it's named. The interpolated bands were cut into sheets at a row of energies, for a thermal mean at 295 K, and Chambers's formula was summed over the electrons' semiclassical orbits on them, without magnetic breakdown. Except in any section on phonons, the scattering isn't calculated. Every state is assumed to have either the same mean free path λ or the same relaxation time, whose size then cancels from the weak-field Hall coefficient. The Hall tensors for assumed scattering in r²SCAN, PBEsol and LAK, at 295 K, and any bands' parts of them, come instead from further runs, in which our own code summed the weak-field limit of Chambers's formula over the sheets' triangles, with no orbits. Those sheets were cut at the usual accuracy.", "definitions": "The Hall tensor R is that of E = (R B) × J, and is negative for electrons. Its mean is a third of its trace. The Hall density is 1/|eR|, from that mean, and counts the carriers only for a single round pocket. ρλ is the resistivity times an equal path, and its mean is that of the mean conductivity. The Hall mobility is the size of the mean R over the mean resistivity, so in an anisotropic metal it mixes directions. It's left out where the anisotropy is extreme, or puts it above the mobility for every choice of axes. The ballistic conductance is per area of the named plane. x lies along a, y in the plane of a and b, and z at right angles to both.", "tests": "Our tests, as shares of a Hall tensor's largest component (or of 0.5e-10 m³/C, if that is more), for assumed scattering: in the main method, finer meshes and sheets moved about 4,000 metals' tensors at 0 K by a median 0.3%, about one in 100 by over 10%, and the worst by 56%. Our own sum over the triangles stands in for the orbits where the usual sheets failed, where ρλ differs over tenfold between directions, or where the tensors at 0 and 295 K lie very far apart. In PBEsol, VASP with BoltzTraP2 repeated 131 cells of up to 8 atoms within a median 2.5% for equal paths and 5% for equal times, though a tenth were over about 20% off, and the worst 73%. The finer settings moved the mean transverse magnetoresistance at 100 T nm by a median 0.3% of itself and up to 20%, where it's over 0.001%. HSE06's k-mesh is twice as coarse as the others', and neither it nor the phonons' meshes were tested.", "lab_check": "Our Hall coefficients missed their lab check, which was fixed beforehand for equal paths. In 15 nonmagnetic compounds at room temperature, two of them silicides and none an aluminide, the main method's differed from the measured ones by a median 59%, with one sign wrong, and 5 of 14 elements' signs were wrong too. For equal times the compounds' differed by 57%, with no sign wrong. With the phonons' own scattering they differed by 39%, with no sign wrong, in the 14 that gave a value. Most of the measurements are of films or were read off figures, and three doubtful ones were left out. Other studies of three of our worst misses, which we looked for only afterwards, differ from those used by up to tenfold and lie nearer to ours, so these figures may overstate our errors up to twofold.", "doubts": ["Some of these results are doubtful; see the notes after them."], "with_the_phonons'_scattering": {"method": "The linearised Boltzmann equation was solved at 295 K, at each functional's own 0 K lattice and without spin–orbit coupling, with harmonic phonons and their couplings from density-functional perturbation theory. It leaves out thermal expansion, anharmonicity, defects and all other scattering. The mean free path is ρλ over the resistivity, averaged over three axes.", "no_result": {"r²SCAN": "It ran out of memory."}}, "Hall_coefficient_at_295_K_for_assumed_scattering_1e-10_m3_C": {"r²SCAN": {"equal_mean_free_paths": {"field along a": -12.4, "field along b": -29.3, "field along c": 34.1, "mean": -2.53}, "equal_relaxation_times": {"field along a": -47.5, "field along b": -91.8, "field along c": 2.06, "mean": -45.8}}, "PBEsol": {"equal_mean_free_paths": {"field along a": 0.647, "field along b": -26.1, "field along c": 32.4, "mean": 2.29}, "equal_relaxation_times": {"field along a": -38.8, "field along b": -103.0, "field along c": -13.2, "mean": -51.7}}, "LAK": {"equal_mean_free_paths": {"field along a": -15.2, "field along b": -19.1, "field along c": 33.3, "mean": -0.332}, "equal_relaxation_times": {"field along a": -52.0, "field along b": -60.7, "field along c": 5.43, "mean": -35.8}}}, "no_result": {"HSE06": "It has a gap, or at least no Fermi surface that could be resolved at 0 K."}, "its_mean_for_equal_paths": {"sign": "The methods disagree on its sign.", "range_across_methods_1e-10_m3_C": 4.82, "as_percent_of_their_mean_size": 280.0, "equal_times_give_the_opposite_sign_in": ["PBEsol"]}, "by_band_in_r²SCAN_for_equal_paths": {"about": "The bands near the Fermi level, upwards in energy, but for those with next to no part. Two that a screw axis sticks together on a face of the zone count as one.", "bands": [{"percent_of_the_conductivity": 49.4, "part_of_the_mean_Hall_coefficient_1e-10_m3_C": 75.0}, {"percent_of_the_conductivity": 50.6, "part_of_the_mean_Hall_coefficient_1e-10_m3_C": -77.6}]}, "magnetoresistance": {"about": "The rise of the resistivity in a field, in % and to no finer than 0.001, for equal paths. It depends only on the field times the path. A mean is over fields and currents along x, y and z. These values have no lab check.", "transverse_mean": {"r²SCAN": {"100 T nm": 2.2, "1000 T nm": 120.0}, "PBEsol": {"100 T nm": 1.9, "1000 T nm": 100.0}, "LAK": {"100 T nm": 2.2, "1000 T nm": 110.0}}, "longitudinal_mean": {"r²SCAN": {"100 T nm": 0.48, "1000 T nm": 12.0}, "PBEsol": {"100 T nm": 0.5, "1000 T nm": 13.0}, "LAK": {"100 T nm": 0.51, "1000 T nm": 13.0}}, "in_r²SCAN_at_100_T_nm": {"field along x": {"current along x": 0.45, "current along y": 2.0, "current along z": 2.4}, "field along y": {"current along x": 2.0, "current along y": 0.56, "current along z": 2.4}, "field along z": {"current along x": 2.1, "current along y": 2.2, "current along z": 0.42}}}, "Fermi_surface": {"r²SCAN": {"rho_lambda_1e-16_ohm_m2": {"along a": 135.0, "along b": 135.0, "along c": 138.0, "mean": 136.0}, "mean_speed_1e5_m_s": 1.43, "ballistic_conductance_1e15_S_m2": {"(001)": 0.0525, "(100)": 0.0552, "(010)": 0.0544, "(110)": 0.0543, "(101)": 0.0554, "(011)": 0.0564, "(111)": 0.0556}}, "PBEsol": {"rho_lambda_1e-16_ohm_m2": {"along a": 123.0, "along b": 121.0, "along c": 126.0, "mean": 123.0}, "mean_speed_1e5_m_s": 1.5, "ballistic_conductance_1e15_S_m2": {"(001)": 0.0574, "(100)": 0.0607, "(010)": 0.06, "(110)": 0.0603, "(101)": 0.0605, "(011)": 0.0625, "(111)": 0.0616}}, "LAK": {"rho_lambda_1e-16_ohm_m2": {"along a": 128.0, "along b": 131.0, "along c": 139.0, "mean": 133.0}, "mean_speed_1e5_m_s": 1.35, "ballistic_conductance_1e15_S_m2": {"(001)": 0.053, "(100)": 0.0578, "(010)": 0.0563, "(110)": 0.056, "(101)": 0.0566, "(011)": 0.0576, "(111)": 0.0566}}}, "at_0_K": {"Hall_coefficient_1e-10_m3_C": {"r²SCAN": {"equal_mean_free_paths": {"field along a": -40.3, "field along b": 8.39, "field along c": 200.0, "mean": 56.1}, "equal_relaxation_times": {"field along a": -217.0, "field along b": -204.0, "field along c": 65.5, "mean": -119.0}}, "PBEsol": {"equal_mean_free_paths": {"field along a": 26.2, "field along b": 43.7, "field along c": 204.0, "mean": 91.2}, "equal_relaxation_times": {"field along a": -146.0, "field along b": -201.0, "field along c": 1.71, "mean": -115.0}}, "LAK": {"equal_mean_free_paths": {"field along a": -46.1, "field along b": 26.9, "field along c": 174.0, "mean": 51.8}, "equal_relaxation_times": {"field along a": -190.0, "field along b": -86.3, "field along c": 90.7, "mean": -61.7}}, "HSE06": "It has a gap, or at least no Fermi surface that could be resolved at 0 K."}, "largest_change_of_a_component_with_finer_meshes_and_sheets_in_r²SCAN": {"equal_mean_free_paths": {"1e-10_m3_C": 0.49, "percent_of_the_largest_component": 0.2}, "equal_relaxation_times": {"1e-10_m3_C": 0.22, "percent_of_the_largest_component": 0.1}}}, "copper_calculated_likewise": {"Hall_coefficient_at_295_K_1e-10_m3_C": {"with_the_phonons'_scattering": {"r²SCAN": -0.399, "PBEsol": -0.389, "RPBE": -0.477}, "equal_mean_free_paths": {"r²SCAN": -0.357, "PBEsol": -0.358, "LAK": -0.35, "HSE06": -0.375}, "equal_relaxation_times": {"r²SCAN": -0.452, "PBEsol": -0.453, "LAK": -0.444, "HSE06": -0.472}}, "transverse_magnetoresistance_at_100_T_nm_percent": {"r²SCAN": 0.027, "PBEsol": 0.027, "LAK": 0.027, "HSE06": 0.028}}, "structure_in_r²SCAN": {"conventional_cell": {"lengths_A": [5.1173, 3.0424, 3.8797], "angles_deg": [90.0, 90.0, 90.0]}, "primitive_vectors_A": [[5.1173, 0.0, 0.0], [0.0, 3.0424, 0.0], [0.0, 0.0, 3.8797]], "fractional_sites": [["Co", 0.1773, 0.25, 0.1274], ["Co", 0.3227, 0.75, 0.6274], ["Co", 0.8227, 0.75, 0.8726], ["Co", 0.6773, 0.25, 0.3726], ["B", 0.0323, 0.25, 0.6251], ["B", 0.4677, 0.75, 0.1251], ["B", 0.9677, 0.75, 0.3749], ["B", 0.5323, 0.25, 0.8749]]}, "notes_on_the_results": {"doubts": ["It has a gap, or nearly one, in HSE06, so it may be no metal. A hybrid's coarse mesh can open a false gap.", "In r²SCAN its bands' parts of the mean Hall coefficient for equal paths nearly cancel, so unequal scattering could change even its sign."]}, "run_times": ["r²SCAN relaxation of the crystal, with a search for lower electronic states, in our DFT code (8 atoms): 195 s on 32 vCPUs (Intel Xeon).", "r²SCAN Fermi sheets at 295 K, with their orbits in a magnetic field, in our DFT code (8 atoms): 80 s on 16 vCPUs (Intel Xeon).", "r²SCAN Fermi sheets at 0 K, with their orbits in a magnetic field, in our DFT code, 2 runs (8 atoms): 17 to 41 s each on 16 vCPUs (Intel Xeon).", "PBEsol Fermi sheets at 295 K, with their orbits in a magnetic field, in our DFT code (8 atoms): 30 s on 16 vCPUs (Intel Xeon).", "PBEsol Fermi sheets at 0 K, with their orbits in a magnetic field, in our DFT code (8 atoms): 13 s on 16 vCPUs (Intel Xeon).", "LAK Fermi sheets at 295 K, with their orbits in a magnetic field, in our DFT code (8 atoms): 50 s on 16 vCPUs (Intel Xeon).", "LAK Fermi sheets at 0 K, with their orbits in a magnetic field, in our DFT code (8 atoms): 23 s on 16 vCPUs (Intel Xeon).", "HSE06 Fermi sheets at 295 K, with their orbits in a magnetic field, in our DFT code (8 atoms): 94 s on 16 vCPUs (Intel Xeon).", "HSE06 Fermi sheets at 0 K, with their orbits in a magnetic field, in our DFT code (8 atoms): 33 s on 16 vCPUs (AMD EPYC).", "r²SCAN phonons and their Hall coefficient, in our DFT code, in which at least one calculation stopped for want of memory: 27,640 s on 32 vCPUs (Intel Xeon).", "r²SCAN Fermi sheets at 295 K, for the sum over their triangles, in our DFT code (8 atoms): 74 s on 16 vCPUs (AMD EPYC).", "PBEsol Fermi sheets at 295 K, for the sum over their triangles, in our DFT code (8 atoms): 41 s on 16 vCPUs (Intel Xeon).", "LAK Fermi sheets at 295 K, for the sum over their triangles, in our DFT code (8 atoms): 48 s on 16 vCPUs (AMD EPYC)."]}